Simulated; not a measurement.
{"formula": "LaPtAuAl2", "space_group": "P4/nmm", "property": "relaxed structure and formation energy", "method": {"name": "r²SCAN", "program": "dft", "known_error": "On alloys and other crystals with few anions or none in our tests, it missed measured formation enthalpies by 0.05 eV per atom and volumes by 1.5% on average. Its competing phases and elements may have used any of our builds. Put on one zero, their energies agreed within 0.13 meV per atom in nine of ten, but about one magnetic run in fifty ended in another state."}, "notes": ["A learned potential took the relaxation's first steps, and DFT finished it. No distortion of lower symmetry was looked for, except any that an order of spins or orbitals brings, so the crystal may be unstable against one.", "The values with spin–orbit coupling rest on a further run, with no atom moved. All the others leave it out.", "The hull is built from a list of measured and predicted phases of these elements, in the same method. Most of those were relaxed by a learned potential and then loosely by DFT, which in a few left the potential's cell as it was.", "In our tests the cohesive energies of 22 transition metals missed by 0.4 eV per atom on average, and a compound carries its elements' errors in proportion.", "The states at the Fermi level are averaged over about 0.1 eV.", "A label such as Al1 counts that element's sites, in the structure's order.", "The formation energy is relative to double hcp La, fcc Pt, fcc Au and fcc Al.", "Our list of phases has no other structure of this formula, so none was compared."], "structure": {"origin_choice": 2, "cell": {"a": 4.412, "c": 10.38}, "sites": [["La", "2c", 0.25, 0.25, 0.2553], ["Pt", "2c", 0.25, 0.25, 0.6257], ["Au", "2a", 0.75, 0.25, 0], ["Al", "2b", 0.75, 0.25, 0.5], ["Al", "2c", 0.25, 0.25, 0.8645]], "relaxed_in": "r²SCAN", "before_relaxation": {"source": "a calculated one from the Open Quantum Materials Database", "space_group": "P4/nmm", "origin_choice": 2, "cell": {"a": 4.434, "c": 10.409}, "sites": [["La", "2c", 0.25, 0.25, 0.2561], ["Pt", "2c", 0.25, 0.25, 0.6247], ["Au", "2a", 0.75, 0.25, 0], ["Al", "2b", 0.75, 0.25, 0.5], ["Al", "2c", 0.25, 0.25, 0.8628]]}}, "values": {"formation_energy_eV_per_atom": -1.02, "energy_above_hull_meV_per_atom": 0, "cohesive_energy_eV_per_atom": 5.06, "band_gap_eV": 0.0, "states_at_fermi_level_per_eV_per_atom": 0.6, "unenhanced_sommerfeld_coefficient_mJ_per_K2_per_mol_of_atoms": 1.41, "density_g_per_cm3": 9.62, "volume_Å3_per_atom": 20.2, "magnetic_order": "none", "formation_energy_with_spin_orbit_eV_per_atom": -1.029, "band_gap_with_spin_orbit_eV": 0.0, "states_at_fermi_level_with_spin_orbit_per_eV_per_atom": 0.6, "dimensions_of_bonding": 3, "is_polar": false, "nearest_neighbours_Å": {"Pt–Al": 2.48, "Au–Al": 2.62, "La–Pt": 3.36}, "neighbours": {"La": "4 Pt at 3.36 Å, 8 Al at 3.36 Å and 4 Au at 3.45 Å", "Pt": "5 Al (1 at 2.48 and 4 at 2.56 Å) and 4 La at 3.36 Å", "Au": "4 Al at 2.62 Å, 4 Au at 3.12 Å and 4 La at 3.45 Å [distorted cuboctahedron]", "Al1": "4 Pt at 2.56 Å, 4 Al at 3.12 Å and 4 La at 3.36 Å", "Al2": "1 Pt at 2.48 Å, 4 Au at 2.62 Å and 4 La at 3.36 Å"}, "lowest_mixture_of_other_formulas": [{"formula": "LaPt3Al5", "space_group": "Pnma", "share_of_atoms": 0.6, "formation_energy_eV_per_atom": -1.117, "structure_is_by_analogy": true}, {"formula": "La3Au4", "space_group": "R-3", "share_of_atoms": 0.233, "formation_energy_eV_per_atom": -0.904, "structure_is_by_analogy": true}, {"formula": "LaAu2Al2", "space_group": "P4/nmm", "share_of_atoms": 0.167, "formation_energy_eV_per_atom": -0.83, "structure_is_by_analogy": true}], "energy_above_that_mixture_meV_per_atom": -1}, "notes_on_the_results": {"notes": ["The relaxed crystal is itself among the listed phases, one from OQMD.", "No lower state came from starting with parallel or opposed spins."]}, "run_times": {"relaxation_and_ground_state": ["The learned potential PET-MAD, first guess at the structure, which DFT may not use (10 atoms): 11 s on 4 vCPUs (AMD EPYC).", "r²SCAN single point, 8 runs (10 atoms): from 13 s (192 k-points, light settings) to 38 s (192 k-points, spin-polarised, light settings) on 4 vCPUs (Intel Xeon), summing to 2.9 min.", "r²SCAN single point, 4 runs (20 atoms, spin-polarised, light settings): from 7 s to 17 s (both of those: 98 k-points) on 16 vCPUs, summing to 47 s.", "r²SCAN relaxation (10 atoms, 196 k-points, 5 steps): 8 s on 16 vCPUs (AMD EPYC).", "r²SCAN single point with band energies (10 atoms, 256 k-points, bands at 115 k-points): 6 s on 16 vCPUs (AMD EPYC).", "r²SCAN single point with density of states (10 atoms, 147 k-points, 1,176-point k-mesh for the density of states): 7 s on 16 vCPUs (AMD EPYC).", "r²SCAN+SOC single point with density of states (10 atoms, 147 k-points, 1,176-point k-mesh for the density of states): 18 s on 16 vCPUs (AMD EPYC).", "Together these used 35 vCPU-minutes."]}}